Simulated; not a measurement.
{"formula": "Ca3Pd2Zn4", "space_group": "C2/m", "property": "relaxed structure and formation energy", "method": {"name": "r²SCAN", "program": "dft", "known_error": "On alloys and other crystals with few anions or none in our tests, it missed measured formation enthalpies by 0.05 eV per atom and volumes by 1.5% on average. Its competing phases and elements may have used any of our builds. Put on one zero, their energies agreed within 0.13 meV per atom in nine of ten, but about one magnetic run in fifty ended in another state."}, "notes": ["A learned potential took the relaxation's first steps, and DFT finished it. No distortion of lower symmetry was looked for, except any that an order of spins or orbitals brings, so the crystal may be unstable against one.", "The hull is built from a list of measured and predicted phases of these elements, in the same method. Most of those were relaxed by a learned potential and then loosely by DFT, which in a few left the potential's cell as it was.", "In our tests the cohesive energies of 22 transition metals missed by 0.4 eV per atom on average, and a compound carries its elements' errors in proportion.", "The states at the Fermi level are averaged over about 0.1 eV.", "A label such as Ca1 counts that element's sites, in the structure's order.", "The formation energy is relative to fcc Ca, fcc Pd (ferromagnetic in r²SCAN, unlike the real metal; the moments lower that metal by about 10 meV per Pd atom) and hcp Zn.", "Our list of phases has no other structure of this formula, so none was compared."], "values": {"formation_energy_eV_per_atom": -0.472, "energy_above_hull_meV_per_atom": 62, "cohesive_energy_eV_per_atom": 2.73, "band_gap_eV": 0.0, "states_at_fermi_level_per_eV_per_atom": 0.57, "unenhanced_sommerfeld_coefficient_mJ_per_K2_per_mol_of_atoms": 1.35, "density_g_per_cm3": 5.25, "volume_Å3_per_atom": 20.88, "magnetic_order": "none", "dimensions_of_bonding": 3, "is_polar": false, "nearest_neighbours_Å": {"Pd–Zn": 2.53, "Ca–Zn": 3.03}, "neighbours": {"Ca1": "8 Zn (2 at 3.09, 4 at 3.13 and 2 at 3.46 Å) and 4 Pd at 3.48 Å", "Ca2": "8 Zn at 3.03 to 3.26 Å, 4 Pd (1 at 3.05, 2 at 3.10 and 1 at 3.24 Å) and 1 Ca at 3.52 Å", "Pd": "4 Zn (1 at 2.53, 2 at 2.56 and 1 at 2.70 Å) and 6 Ca at 3.05 to 3.48 Å", "Zn1": "3 Pd (2 at 2.56 and 1 at 2.70 Å), 1 Zn at 2.83 Å and 6 Ca at 3.10 to 3.46 Å", "Zn2": "1 Pd at 2.53 Å, 2 Zn at 2.62 Å and 6 Ca at 3.03 to 3.13 Å"}, "shortest_distances_of_other_pairs_Å": {"Pd–Pd": 3.8}, "lowest_mixture_of_other_formulas": [{"formula": "CaPdZn", "space_group": "Pnma", "share_of_atoms": 0.667, "formation_energy_eV_per_atom": -0.642, "structure_is_from": "the Materials Project"}, {"formula": "CaZn2", "space_group": "Imma", "share_of_atoms": 0.333, "formation_energy_eV_per_atom": -0.318, "structure_is_from": "the Materials Project"}], "energy_above_that_mixture_meV_per_atom": 62}, "structure": {"cell": {"a": 10.364, "b": 4.487, "c": 8.602, "beta": 110.02}, "sites": [["Ca", "2a", 0, 0, 0], ["Ca", "4i", 0.3607, 0, 0.3124], ["Pd", "4i", 0.3439, 0, 0.6821], ["Zn", "4i", 0.1035, 0, 0.427], ["Zn", "4i", 0.2768, 0, 0.939]], "relaxed_in": "r²SCAN", "before_relaxation": {"source": "a calculated one from the Alexandria database", "space_group": "C2/m", "cell": {"a": 10.61, "b": 4.468, "c": 8.742, "beta": 111.51}, "sites": [["Ca", "2a", 0, 0, 0], ["Ca", "4i", 0.3569, 0, 0.3159], ["Pd", "4i", 0.3508, 0, 0.6914], ["Zn", "4i", 0.101, 0, 0.4261], ["Zn", "4i", 0.2779, 0, 0.9409]]}}, "notes_on_the_results": {"notes": ["No lower state came from starting with parallel spins."]}, "run_times": {"relaxation_and_ground_state": ["The learned potential PET-MAD, first guess at the structure, which DFT may not use (9 atoms): 11 s on 4 vCPUs (AMD EPYC).", "r²SCAN single point, 2 runs (9 atoms): 14 s (192 k-points, light settings) and 21 s (64 k-points, spin-polarised) on 4 vCPUs (AMD EPYC).", "r²SCAN single point, 3 runs (9 atoms): from 8 s (192 k-points, spin-polarised, light settings) to 11 s (480 k-points) on 16 vCPUs (AMD EPYC), summing to 30 s.", "r²SCAN relaxation, 2 runs (9 atoms): 14 s (240 k-points, 6 steps) and 18 s (480 k-points, 4 steps) on 16 vCPUs (AMD EPYC).", "r²SCAN single point with band energies (9 atoms, 240 k-points, bands at 346 k-points): 20 s on 16 vCPUs (AMD EPYC).", "Together these used 25 vCPU-minutes."]}}